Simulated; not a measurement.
{"formula": "Sr3InP", "space_group": "C2/m", "property": "electric field gradients and quadrupole couplings", "method": {"name": "r²SCAN+rVV10", "program": "dft", "known_error": "In our tests on 74 crystals, 83 quadrupole couplings of various elements lay typically 10% from the measured ones, and within 25% four times in five, though small ones can be far off."}, "notes": ["The gradients are for atoms at rest. Vzz is the tensor's principal value of largest size. A coupling is the size of eQVzz/h, for the isotope's tabulated quadrupole moment Q (Stone, IAEA, INDC(NDS)-0833, 2021). A site's number counts its element's sites in the structure's order.", "Spin–orbit coupling is left out, which can move the gradients at and beside In. In our tests it moved some heavy elements' by next to nothing, and Bi's in Bi₂Se₃ by over half."], "caution": "Some of these results are doubtful; see the notes after them.", "values": {"sites": {"Sr1": {"Vzz_1e21_V_per_m2": 4.37, "asymmetry": 0.2, "isotope": "87Sr", "quadrupole_coupling_size_MHz": 32.3, "highest_NQR_line_MHz": 5.36}, "Sr2": {"Vzz_1e21_V_per_m2": -6.62, "asymmetry": 0.34, "isotope": "87Sr", "quadrupole_coupling_size_MHz": 48.8, "highest_NQR_line_MHz": 8.06}, "Sr3": {"Vzz_1e21_V_per_m2": 12.1, "asymmetry": 0.76, "isotope": "87Sr", "quadrupole_coupling_size_MHz": 89.4, "highest_NQR_line_MHz": 14.2}, "In": {"Vzz_1e21_V_per_m2": -6.9, "asymmetry": 0.01, "Vzz_axis": "at 33° to its shortest bond (to In)", "isotope": "115In", "quadrupole_coupling_size_MHz": 129, "highest_NQR_line_MHz": 21.5}, "P": {"Vzz_1e21_V_per_m2": -0.74, "asymmetry": 0.01}}}, "structure": {"cell": {"a": 13.725, "b": 5.977, "c": 9.32, "beta": 105.85}, "sites": [["Sr", "4i", 0.08, 0, 0.2137], ["Sr", "4i", 0.1821, 0, 0.6362], ["Sr", "4i", 0.3593, 0, 0.1025], ["In", "4i", 0.4136, 0, 0.5592], ["P", "4i", 0.1394, 0, 0.9322]], "relaxed_in": "r²SCAN+rVV10", "starting_structure": "a calculated one from the Alexandria database"}, "ground_state": {"method": "r²SCAN+rVV10", "program": "dft", "energy_above_hull_meV_per_atom": 70, "magnetic_order": "none"}, "notes_on_the_results": {"notes": ["By Löwdin's projections, In's p orbital along the axis of Vzz holds 0.88 electrons, and the two across it 0.81 each on average. These counts move charge from anions to cations, so they compare only between sites with like neighbours, and to about 0.03 electron. In our tests an imbalance of under 0.2 electron followed the gradient poorly.", "At Sr1, Sr2, Sr3 and P, a coarser mesh of k-points may change the gradient by up to a quarter, or by 0.04 × 10²¹ V/m² where it is small."]}, "run_times": {"this_property": ["r²SCAN+rVV10 single point with electric field gradients, 2 runs (10 atoms): 25 s (576 k-points) and 37 s (1,296 k-points) on 16 vCPUs (AMD EPYC).", "r²SCAN+rVV10 single point (10 atoms, 288 k-points): 18 s on 16 vCPUs (AMD EPYC).", "Together these used 21 vCPU-minutes."]}}